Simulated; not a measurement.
{"formula": "La6RhSn2", "space_group": "P-62m", "property": "relaxed structure and formation energy", "method": {"name": "r²SCAN", "program": "dft", "known_error": "On alloys and other crystals with few anions or none in our tests, it missed measured formation enthalpies by 0.05 eV per atom and volumes by 1.5% on average. Its competing phases and elements may have used any of our builds. Put on one zero, their energies agreed within 0.13 meV per atom in nine of ten, but about one magnetic run in fifty ended in another state."}, "notes": ["A learned potential took the relaxation's first steps, and DFT finished it. No distortion of lower symmetry was looked for, except any that an order of spins or orbitals brings, so the crystal may be unstable against one.", "The values with spin–orbit coupling rest on a further run, with no atom moved and the spins started along c. All the others leave it out.", "The hull is built from a list of measured and predicted phases of these elements, in the same method. Most of those were relaxed by a learned potential and then loosely by DFT, which in a few left the potential's cell as it was.", "In our tests the cohesive energies of 22 transition metals missed by 0.4 eV per atom on average, and a compound carries its elements' errors in proportion.", "The states at the Fermi level are averaged over about 0.1 eV.", "A label such as La1 counts that element's sites, in the structure's order.", "The formation energy is relative to double hcp La, fcc Rh and grey Sn.", "Our list of phases has no other structure of this formula, so none was compared.", "r²SCAN puts grey tin, the reference for Sn, about 0.1 eV per atom too far below white tin, the metal (against the real difference in Mehl et al., arXiv:2010.07168). So a metal's formation energy can be about 0.1 eV too high for each Sn atom, as our fit to measured intermetallics also finds, with a wide scatter. That changes its energy above the hull only where elemental Sn is a competing phase.", "r²SCAN can give a metal moments that are too large, or that the real one lacks, and can choose the wrong order."], "caution": "Some of these results are doubtful; see the notes after them.", "values": {"formation_energy_eV_per_atom": -0.675, "energy_above_hull_meV_per_atom": 47, "cohesive_energy_eV_per_atom": 4.63, "band_gap_eV": 0.0, "states_at_fermi_level_per_eV_per_atom": 0.96, "unenhanced_sommerfeld_coefficient_mJ_per_K2_per_mol_of_atoms": 2.27, "density_g_per_cm3": 6.81, "volume_Å3_per_atom": 31.82, "magnetic_order": "antiferromagnetic", "kind_of_order_is_decided_in_this_method": true, "net_moment_μB_per_formula_unit": 0.0, "formation_energy_with_spin_orbit_eV_per_atom": -0.677, "band_gap_with_spin_orbit_eV": 0.0, "states_at_fermi_level_with_spin_orbit_per_eV_per_atom": 0.97, "dimensions_of_bonding": 3, "is_polar": false, "nearest_neighbours_Å": {"La–Rh": 3.0, "La–Sn": 3.4}, "neighbours": {"La1": "4 Sn at 3.42 Å, 1 Rh at 3.58 Å and 6 La (2 at 3.75 and 4 at 3.81 Å)", "La2": "2 Rh at 3.00 Å (94° apart), 2 Sn at 3.40 Å and 8 La (2 at 3.57, 2 at 3.75 and 4 at 3.81 Å)", "Rh": "9 La (6 at 3.00 and 3 at 3.58 Å)", "Sn": "9 La (3 at 3.40 and 6 at 3.42 Å)"}, "lowest_mixture_of_other_formulas": [{"formula": "La5RhSn2", "space_group": "Pbam", "share_of_atoms": 0.889, "formation_energy_eV_per_atom": -0.812, "structure_is_from": "Alexandria"}, {"formula": "La", "share_of_atoms": 0.111}], "energy_above_that_mixture_meV_per_atom": 47}, "structure": {"cell": {"a": 8.691, "c": 4.377}, "sites": [["La", "3f", 0.4122, 0, 0], ["La", "3g", 0.7632, 0, 0.5], ["Rh", "1a", 0, 0, 0], ["Sn", "2d", "1/3", "2/3", 0.5]], "relaxed_in": "r²SCAN", "before_relaxation": {"source": "a calculated one from the Alexandria database", "space_group": "P-62m", "cell": {"a": 8.618, "c": 4.385}, "sites": [["La", "3f", 0.4138, 0, 0], ["La", "3g", 0.7622, 0, 0.5], ["Rh", "1a", 0, 0, 0], ["Sn", "2d", "1/3", "2/3", 0.5]]}}, "notes_on_the_results": {"notes": ["The relaxed crystal is itself among the listed phases, one from Alexandria.", "In its magnetic order, a distortion shifts atoms by up to 0.04 Å, which is averaged out in the structure that is given."]}, "run_times": {"relaxation_and_ground_state": ["The learned potential PET-MAD, first guess at the structure, which DFT may not use (9 atoms): 17 s on 4 vCPUs (AMD EPYC).", "r²SCAN single point, 6 runs: from 14 s (9 atoms, 128 k-points, light settings) to 3.0 min (18 atoms, 4×4×4 k-mesh, spin-polarised, light settings) on 4 vCPUs (AMD EPYC), summing to 8.5 min.", "r²SCAN single point, 5 runs (18 atoms, spin-polarised): from 45 s (64 k-points, light settings) to 3.5 min (198 k-points) on 16 vCPUs (AMD EPYC), summing to 8.6 min.", "r²SCAN relaxation, 2 runs (spin-polarised): 52 s (9 atoms, 225 k-points, 4 steps) and 3.1 min (18 atoms, 198 k-points, 5 steps) on 16 vCPUs (AMD EPYC).", "r²SCAN single point with band energies (18 atoms, 198 k-points, bands at 150 k-points, spin-polarised): 6.6 min on 16 vCPUs (AMD EPYC).", "r²SCAN single point with density of states (18 atoms, 32 k-points, 256-point k-mesh for the density of states, spin-polarised): 2.2 min on 16 vCPUs (AMD EPYC).", "r²SCAN+SOC single point with density of states (18 atoms, 32 k-points, 256-point k-mesh for the density of states): 6.7 min on 16 vCPUs (AMD EPYC).", "Together these used 8.1 vCPU-hours."]}}